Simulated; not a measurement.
{"formula": "Pd5Au6Sn", "space_group": "Immm", "property": "relaxed structure and formation energy", "method": {"name": "r²SCAN", "program": "dft", "known_error": "On alloys and other crystals with few anions or none in our tests, it missed measured formation enthalpies by 0.05 eV per atom and volumes by 1.5% on average. Its competing phases and elements may have used any of our builds. Put on one zero, their energies agreed within 0.13 meV per atom in nine of ten, but about one magnetic run in fifty ended in another state."}, "notes": ["A learned potential took the relaxation's first steps, and DFT finished it. No distortion of lower symmetry was looked for, except any that an order of spins or orbitals brings, so the crystal may be unstable against one.", "The values with spin–orbit coupling rest on a further run, with no atom moved. All the others leave it out.", "The hull is built from a list of measured and predicted phases of these elements, in the same method. Most of those were relaxed by a learned potential and then loosely by DFT, which in a few left the potential's cell as it was.", "In our tests the cohesive energies of 22 transition metals missed by 0.4 eV per atom on average, and a compound carries its elements' errors in proportion.", "The states at the Fermi level are averaged over about 0.1 eV.", "A label such as Pd1 counts that element's sites, in the structure's order.", "The formation energy is relative to fcc Pd (ferromagnetic in r²SCAN, unlike the real metal; the moments lower that metal by about 10 meV per Pd atom), fcc Au and grey Sn.", "Our list of phases has no other structure of this formula, so none was compared.", "r²SCAN puts grey tin, the reference for Sn, about 0.1 eV per atom too far below white tin, the metal (against the real difference in Mehl et al., arXiv:2010.07168). So a metal's formation energy can be about 0.1 eV too high for each Sn atom, as our fit to measured intermetallics also finds, with a wide scatter. That changes its energy above the hull only where elemental Sn is a competing phase."], "values": {"formation_energy_eV_per_atom": -0.17, "energy_above_hull_meV_per_atom": 60, "cohesive_energy_eV_per_atom": 3.86, "band_gap_eV": 0.0, "states_at_fermi_level_per_eV_per_atom": 0.36, "unenhanced_sommerfeld_coefficient_mJ_per_K2_per_mol_of_atoms": 0.84, "density_g_per_cm3": 15.22, "volume_Å3_per_atom": 16.66, "magnetic_order": "none", "formation_energy_with_spin_orbit_eV_per_atom": -0.174, "band_gap_with_spin_orbit_eV": 0.0, "states_at_fermi_level_with_spin_orbit_per_eV_per_atom": 0.37, "dimensions_of_bonding": 3, "is_polar": false, "nearest_neighbours_Å": {"Pd–Sn": 2.73, "Pd–Au": 2.78}, "neighbours": {"Pd1": "8 Au (4 at 2.78 and 4 at 2.81 Å) and 4 Pd at 2.93 Å [cuboctahedron]", "Pd2": "2 Sn at 2.73 Å, 8 Au (2 at 2.86, 2 at 2.91 and 4 at 2.96 Å) and 2 Pd at 2.91 Å [cuboctahedron]", "Pd3": "8 Au (2 at 2.80, 2 at 2.81 and 4 at 2.84 Å) and 4 Pd (2 at 2.91 and 2 at 2.93 Å) [cuboctahedron]", "Au1": "6 Pd (2 at 2.78, 2 at 2.80 and 2 at 2.86 Å), 4 Au at 2.88 Å and 2 Sn at 3.02 Å [cuboctahedron]", "Au2": "7 Pd at 2.81 to 2.96 Å, 4 Au (2 at 2.82 and 2 at 2.88 Å) and 1 Sn at 2.93 Å [cuboctahedron]", "Sn": "4 Pd at 2.73 Å and 8 Au (4 at 2.93 and 4 at 3.02 Å) [cuboctahedron]"}, "lowest_mixture_of_other_formulas": [{"formula": "PdAu3", "space_group": "P4/mmm", "share_of_atoms": 0.667, "formation_energy_eV_per_atom": -0.094, "structure_is_by_analogy": true}, {"formula": "Pd3Sn", "space_group": "Pm-3m", "share_of_atoms": 0.333, "formation_energy_eV_per_atom": -0.5, "structure_is_from": "the Materials Project"}], "energy_above_that_mixture_meV_per_atom": 60}, "structure": {"cell": {"a": 4.107, "b": 8.182, "c": 11.899}, "sites": [["Pd", "2a", 0, 0, 0], ["Pd", "4i", 0, 0, 0.349], ["Pd", "4j", 0.5, 0, 0.1755], ["Au", "4h", 0, 0.2712, 0.5], ["Au", "8l", 0, 0.2404, 0.1692], ["Sn", "2d", 0.5, 0, 0.5]], "relaxed_in": "r²SCAN", "before_relaxation": {"source": "a calculated one from the Alexandria database", "space_group": "Immm", "cell": {"a": 4.132, "b": 8.178, "c": 12.184}, "sites": [["Pd", "2a", 0, 0, 0], ["Pd", "4i", 0, 0, 0.3475], ["Pd", "4j", 0.5, 0, 0.1749], ["Au", "4h", 0, 0.2694, 0.5], ["Au", "8l", 0, 0.2409, 0.1692], ["Sn", "2d", 0.5, 0, 0.5]]}}, "notes_on_the_results": {"notes": ["No lower state came from starting with parallel spins."]}, "run_times": {"relaxation_and_ground_state": ["The learned potential PET-MAD, first guess at the structure, which DFT may not use (12 atoms): 12 s on 4 vCPUs (AMD EPYC).", "r²SCAN single point, 5 runs (12 atoms): from 14 s (48 k-points, spin-polarised) to 47 s (144 k-points, spin-polarised, light settings) on 4 vCPUs (Intel Xeon), summing to 2.4 min.", "r²SCAN relaxation, 2 runs (12 atoms): 16 s (288 k-points, 6 steps) and 36 s (432 k-points, 5 steps) on 16 vCPUs (Intel Xeon).", "r²SCAN single point with band energies (12 atoms, 288 k-points, bands at 193 k-points): 20 s on 16 vCPUs (Intel Xeon).", "r²SCAN single point with density of states (12 atoms, 128 k-points, 1,024-point k-mesh for the density of states): 14 s on 16 vCPUs (Intel Xeon).", "r²SCAN+SOC single point with density of states (12 atoms, 128 k-points, 1,024-point k-mesh for the density of states): 87 s on 16 vCPUs (Intel Xeon).", "Together these used 57 vCPU-minutes."]}}